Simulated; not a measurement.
{"material": "amorphous Pb₄₆Bi₃₉W₁₅ oxide", "nominal_atomic_percent": {"Bi": 15.63, "O": 59.92, "Pb": 18.44, "W": 6.01}, "how_its_cells_were_made": "The learned potential PET-MAD-S 1.6 cooled 6 melts of about 101 atoms (starting temperature 4000 to 4500 K) at 88 to 99 K/ps, with its pressure corrected to DFT's, to 45% of their starting temperature, and then to 300 K in a few ps. VASP, in r²SCAN+rVV10 without spin, then relaxed each glass's atoms and volume at 0 K. Springs kept the hot anions from pairing. So fast a quench leaves more disorder than a real glass has, and the composition may really crystallise or unmix.", "cell": "Number 4 of 6. One cell's values scatter about the glass's.", "atoms_in_the_cell": {"Bi": 16, "O": 61, "Pb": 19, "W": 6}, "structure": {"method": "A learned potential's quench, last relaxed in r²SCAN+rVV10 by our DFT code.", "cubic_cell_side_angstrom": 12.319, "positions_angstrom": {"Bi": [[11.85, 2.17, 1.97], [7.86, 5.93, 11.96], [1.56, 10.74, 3.37], [8.95, 8.42, 6.93], [9.85, 2.87, 11.26], [0.61, 7.85, 0.75], [4.98, 7.55, 6.16], [8.2, 2.76, 2.73], [11.46, 4.32, 5.03], [0.18, 7.62, 5.59], [4.52, 0.54, 10.56], [9.94, 11.69, 8.35], [4.63, 10.73, 4.54], [11.71, 0.81, 5.11], [8.26, 5.8, 4.71], [4.45, 1.9, 6.73]], "O": [[0.48, 5.79, 0.49], [10.65, 12.16, 3.32], [1.09, 7.0, 7.39], [3.65, 5.34, 5.03], [6.33, 5.89, 10.52], [7.38, 4.13, 0.47], [5.61, 8.67, 4.23], [9.64, 4.46, 3.7], [6.31, 1.2, 11.75], [11.13, 0.83, 0.17], [9.38, 5.0, 10.87], [4.79, 4.84, 2.55], [5.83, 11.24, 10.19], [10.45, 3.55, 0.84], [8.65, 7.09, 8.49], [4.11, 9.29, 8.04], [8.08, 6.75, 2.9], [4.85, 3.67, 9.99], [1.19, 0.18, 1.97], [2.67, 8.03, 0.72], [6.71, 8.38, 6.94], [11.66, 3.47, 10.34], [10.63, 1.6, 9.0], [5.33, 6.28, 8.21], [1.44, 9.57, 8.25], [2.74, 9.67, 5.14], [5.36, 7.92, 1.14], [0.42, 11.29, 5.23], [10.79, 6.33, 5.5], [11.31, 8.58, 7.41], [4.99, 0.94, 8.59], [0.21, 3.7, 7.7], [6.04, 6.01, 5.14], [3.79, 10.07, 2.65], [11.59, 9.37, 10.05], [0.86, 2.08, 4.14], [8.54, 1.57, 4.45], [9.59, 0.01, 6.4], [4.61, 2.82, 4.6], [1.37, 1.85, 9.76], [8.57, 10.0, 8.21], [11.6, 6.68, 9.53], [12.07, 4.4, 2.95], [7.02, 4.05, 4.13], [7.55, 4.08, 8.87], [6.6, 10.94, 0.61], [4.17, 8.31, 10.55], [8.08, 0.33, 8.69], [0.7, 7.38, 2.78], [1.08, 2.59, 0.56], [6.21, 11.76, 3.19], [0.34, 0.94, 7.38], [1.68, 7.88, 9.98], [6.17, 2.04, 2.1], [4.46, 0.2, 1.14], [6.23, 0.98, 6.23], [0.99, 5.51, 5.12], [8.22, 0.52, 1.54], [2.95, 10.77, 10.25], [5.38, 3.74, 7.28], [2.95, 12.18, 4.17]], "Pb": [[4.13, 6.6, 11.98], [2.15, 5.11, 7.06], [3.76, 7.82, 2.9], [2.78, 1.68, 2.88], [7.11, 8.67, 2.47], [10.05, 11.53, 1.25], [9.97, 5.28, 8.69], [1.03, 0.41, 12.01], [6.58, 8.05, 9.27], [8.65, 11.73, 4.38], [6.33, 11.39, 7.83], [4.38, 10.01, 0.31], [7.77, 11.95, 11.01], [2.09, 11.21, 6.77], [8.14, 2.03, 6.73], [5.38, 3.27, 0.34], [1.2, 4.25, 11.3], [1.75, 5.32, 2.88], [10.59, 5.59, 1.76]], "W": [[5.1, 4.53, 4.26], [0.01, 2.19, 8.66], [5.87, 4.6, 8.88], [2.98, 9.21, 9.42], [6.23, 0.19, 1.56], [12.31, 8.21, 8.98]]}}, "density": {"method": "The volume that VASP's r²SCAN+rVV10 gave after the learned potential's quench.", "known_error": "It was 4% from the measured density (root mean square) in 45 oxide glasses and dense films.", "g_per_cm3": 8.31}, "thermal_conductivity": {"method": "Calculated by the harmonic theory of Allen and Feldman, in r²SCAN+rVV10 without spin, by our plane-wave PAW DFT code. That relaxed the cell's atoms again at its volume, to 0.003 eV/Å, and found its force constants by perturbation theory, at 500 eV and Γ. They were interpolated to 4×4×4 wavevectors, with the long-ranged forces of the Born charges. A mode's diffusivity sums its couplings to the others by the heat flux, and we gave that sum's delta function a Gaussian's standard deviation of 0.71 meV, which is four spacings of the lower half of the modes. The modes have Bose–Einstein statistics, and the structure is frozen at every temperature. Anharmonicity, the long free paths of sound waves, any electrons' heat and a film's interfaces are left out.", "known_error": "It usually reads low, and it failed its check on films. For about 55 bulk oxide glasses at room temperature, it gave a median 0.8 of the measured value, and 0.65 to 1.1 for eight in ten. About a quarter of those were measured as diffusivities, which we multiplied by our own heat capacities. For 19 oxide and nitride films the median was 0.8 too, but that range was 0.5 to 1.6, and it predicted the changes between one laboratory's films no better than assuming none. In–Zn and In–Ga–Zn oxides read 0.45 to 0.75, and no oxide of Hf or Zr could be checked. Other temperatures are nearly unchecked, and the cold values can be much lower still, as Si₃N₄'s was at 100 K.", "at_300_k_w_per_m_k": 0.36, "along_x_y_and_z_at_300_k_w_per_m_k": [0.352, 0.332, 0.396], "by_temperature_w_per_m_k": {"100 K": 0.214, "150 K": 0.272, "200 K": 0.313, "250 K": 0.341, "300 K": 0.36, "400 K": 0.383, "500 K": 0.396, "600 K": 0.403}}, "dielectric_response": {"method": "Perturbation theory in r²SCAN+rVV10 by our DFT code, on a shifted 2×2×2 mesh, with the ions' part from the harmonic modes at Γ. One soft mode can dominate that part in a cell.", "known_error": "These weren't themselves checked against measurements. In 356 oxide cells both constants were a median 2% above those of a method in VASP, whose static constant erred by about 25% against measured oxides. That one was 1.6 to 1.8 times too high for five of nine films with much La or Zr, and only 0.4 to 0.6 of the four highest measured constants, those of Nb₂O₅, SrTa₂O₆, LaLuO₃ and a bismuth borate.", "electronic_dielectric_constant": 5.0, "static_dielectric_constant": 23.5, "mean_born_charges_e": {"Bi": 3.77, "O": -2.47, "Pb": 2.95, "W": 5.73}}, "run_times": ["r²SCAN+rVV10 relaxation, perturbation theory with a field and Allen–Feldman sums in our DFT code (102 atoms): 1,350 s on 16 vCPUs (Intel Xeon)."]}